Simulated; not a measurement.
{"formula": "ZnCO3", "space_group": "R-3c", "property": "relaxed structure and ground state", "method": {"name": "PBE", "program": "VASP 6.6.1", "in_general": "The crystal is relaxed with density functional theory in VASP, a plane-wave PAW code, using PBE, a GGA functional, with spin. DFT starts from a learned potential's guess (PET-MAD or PET-OMat) where that lies near the starting structure, and from the starting structure too where the guess goes far. A few collinear magnetic orders are tried wherever a moment survives, and the relaxation keeps the starting symmetry unless such an order lowers it. All this is at 0 K, for perfectly ordered crystals, without zero-point energy, spin–orbit coupling, a Hubbard U or long-range dispersion forces. VASP gives the energies, forces and stresses, and our own optimiser moves the atoms and the cell, with the stress corrected for the finite cutoff."}, "values": {"volume_Å3_per_atom": 9.78, "density_g_per_cm3": 4.26, "formation_energy_eV_per_atom": -1.401, "band_gap_eV": 3.59, "least_direct_gap_eV": 4.54, "magnetic_order": "none"}, "structure": {"cell": {"a": 4.711, "c": 15.264}, "sites": [["Zn", "6b", 0, 0, 0], ["C", "6a", 0, 0, 0.25], ["O", "18e", 0.2749, 0, 0.25]], "relaxed_in": "PBE", "starting_structure": "a measured one from the Crystallography Open Database", "before_relaxation": {"space_group": "R-3c", "cell": {"a": 4.653, "c": 15.025}, "sites": [["Zn", "6b", 0, 0, 0], ["C", "6a", 0, 0, 0.25], ["O", "18e", 0.2764, 0, 0.25]]}}, "measured": ["Measured at an unlisted temperature: a = 4.653 Å and c = 15.025 Å (American Mineralogist 46, 1283, 1961; COD 9000099). The relaxed volume is 4.1% larger. In the measured cell, the relaxed fractional coordinates put every atom within 0.01 Å of its measured place."], "notes_on_the_results": {"notes": ["Relaxed ZnCO₃: space group R-3c, 10 atoms in the primitive cell, 9.78 Å³ per atom, 4.26 g/cm³", "Neighbours: Zn has 6 O at 2.14 Å [ZnO₆ octahedron]. C has 3 O at 1.30 Å. O has 1 C at 1.30 Å and 2 Zn at 2.14 Å. The shortest Zn–Zn distance is 3.72 Å.", "Formation energy: −1.401 eV per atom, from hcp Zn (space group P6_3/mmc), graphite (space group P6_3/mmc) and O₂ molecules.", "Magnetism: no moments survive from a start with parallel spins.", "Band gap (PBE): 3.59 eV, indirect, from the zone-boundary point k = (0, 0.5, 1) to a point near k = (0, 0, 0.91). The least direct gap is 4.54 eV, at a point near k = (0.02, 0, 0.49). Here k is in the reciprocal axes of the conventional cell."]}, "run_times": {"this_calculation": ["VASP, PBE single point, 2 runs (10 atoms): 21 s (200 k-points) and 47 s (4×4×4 k-mesh, spin-polarised, light settings) on 16 vCPUs (AMD EPYC).", "The learned potential PET-OMat, finite-difference Hessian to precondition DFT's relaxation (10 atoms): 13 s on 4 vCPUs (AMD EPYC).", "VASP, PBE relaxation (10 atoms, 4×4×4 k-mesh, 3 steps): 36 s on 16 vCPUs (AMD EPYC).", "VASP, PBE single point with band energies (10 atoms, 108 k-points, bands at 123 k-points): 64 s on 16 vCPUs (AMD EPYC).", "Together these used 46 vCPU-minutes."]}}